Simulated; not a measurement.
{"formula": "Ba2OsN4", "space_group": "P2_1/m", "property": "spin–orbit splittings at the band edges", "method": {"name": "r²SCAN with spin–orbit coupling", "program": "dft", "known_error": "In our tests on 11 semiconductors with no atom heavier than tellurium, r²SCAN's split-off energies were typically 5% under the measured ones (in Carrier and Wei, arXiv:cond-mat/0403409), while its gaps are usually too narrow, and its spin splittings have had only one test against measurement (Sakano et al., arXiv:1205.3005)."}, "notes": ["The bands, and so the gap, were made self-consistent with spin–orbit coupling, with no atom moved.", "The crystal has an inversion, which with time reversal keeps every level twofold, so no band's spins are split.", "Coordinates of k are in the reciprocal axes of the conventional cell.", "The remaining notes are on the crystal's structure and ground state.", "The gap in r²SCAN is typically 20 to 30% too narrow, by our tests."], "values": {"r²SCAN_gap_without_the_coupling_eV": 2.44, "r²SCAN_gap_with_the_coupling_eV": 2.44, "valence_top_at": "near k = (0.42, 0, −0.58)", "conduction_bottom_at": "Γ", "valence_spin_splitting_meV": 0, "valence_spin_splitting_coefficient_α_eV_Å": 0, "conduction_spin_splitting_meV": 0, "conduction_spin_splitting_coefficient_α_eV_Å": 0}, "structure": {"cell": {"a": 6.182, "b": 5.975, "c": 7.963, "beta": 108.39}, "sites": [["Ba", "2e", 0.2055, 0.25, 0.0197], ["Ba", "2e", 0.2918, 0.25, 0.557], ["Os", "2e", 0.7755, 0.25, 0.2169], ["N", "2e", 0.5647, 0.25, 0.3274], ["N", "2e", 0.6412, 0.25, 0.9829], ["N", "4f", 0.0458, 0.5107, 0.7222]], "relaxed_in": "r²SCAN", "starting_structure": "a calculated one from the Alexandria database"}, "ground_state": {"method": "r²SCAN", "program": "dft", "energy_above_hull_meV_per_atom": 28, "magnetic_order": "none"}, "notes_on_the_results": {"notes": ["Without the coupling, neither edge is a threefold level that lies clear of the other bands, so no split-off energy is given.", "The remaining notes are on the crystal's structure and ground state.", "The crystal lies 28 meV per atom above another structure of this formula, one from our own calculations in space group C2/m."]}, "run_times": {"this_property": ["r²SCAN+SOC single point with band energies (14 atoms, 36 k-points, with a search for the band edges over many further k-points): 20 s on 16 vCPUs (Intel Xeon)."]}}